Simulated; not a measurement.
{"formula": "TiAl14", "space_group": "P4_2/mnm", "property": "relaxed structure and formation energy", "method": {"name": "r²SCAN", "program": "dft", "known_error": "On alloys and other crystals with few anions or none in our tests, it missed measured formation enthalpies by 0.05 eV per atom and volumes by 1.5% on average. Its competing phases and elements may have used any of our builds. Put on one zero, their energies agreed within 0.13 meV per atom in nine of ten, but about one magnetic run in fifty ended in another state."}, "notes": ["A learned potential took the relaxation's first steps, and DFT finished it. No distortion of lower symmetry was looked for, except any that an order of spins or orbitals brings, so the crystal may be unstable against one.", "The hull is built from a list of measured and predicted phases of these elements, in the same method. Most of those were relaxed by a learned potential and then loosely by DFT, which in a few left the potential's cell as it was.", "In our tests the cohesive energies of 22 transition metals missed by 0.4 eV per atom on average, and a compound carries its elements' errors in proportion.", "The states at the Fermi level are averaged over about 0.1 eV.", "A label such as Al1 counts that element's sites, in the structure's order.", "The formation energy is relative to ω-Ti (lower in r²SCAN than its usual form) and fcc Al.", "Our list of phases has no other structure of this formula, so none was compared."], "structure": {"cell": {"a": 9.664, "c": 5.226}, "sites": [["Ti", "2a", 0, 0, 0], ["Al", "4f", 0.4035, 0.4035, 0], ["Al", "8i", 0.0737, 0.7327, 0], ["Al", "8i", 0.1303, 0.4583, 0], ["Al", "8j", 0.1745, 0.1745, 0.2498]], "relaxed_in": "r²SCAN", "before_relaxation": {"source": "a calculated one from the Open Quantum Materials Database", "space_group": "P4_2/mnm", "cell": {"a": 9.772, "c": 5.267}, "sites": [["Ti", "2a", 0, 0, 0], ["Al", "4f", 0.4042, 0.4042, 0], ["Al", "8i", 0.0746, 0.7324, 0], ["Al", "8i", 0.1305, 0.4566, 0], ["Al", "8j", 0.1732, 0.1732, 0.25]]}}, "values": {"formation_energy_eV_per_atom": -0.014, "energy_above_hull_meV_per_atom": 103, "cohesive_energy_eV_per_atom": 3.68, "band_gap_eV": 0.0, "states_at_fermi_level_per_eV_per_atom": 0.39, "unenhanced_sommerfeld_coefficient_mJ_per_K2_per_mol_of_atoms": 0.92, "density_g_per_cm3": 2.9, "volume_Å3_per_atom": 16.27, "magnetic_order": "none", "dimensions_of_bonding": 3, "is_polar": false, "nearest_neighbours_Å": {"Al–Al": 2.61, "Ti–Al": 2.68}, "neighbours": {"Ti": "12 Al (4 at 2.68, 4 at 2.72 and 4 at 2.93 Å) [icosahedron]", "Al1": "11 Al (3 at 2.64 to 2.69 and 8 at 3.02 to 3.10 Å) and 2 Ti at 2.93 Å", "Al2": "11 Al at 2.65 to 3.10 Å and 1 Ti at 2.68 Å [icosahedron]", "Al3": "14 Al at 2.64 to 3.21 Å", "Al4": "12 Al at 2.61 to 3.10 Å and 1 Ti at 2.72 Å"}, "lowest_mixture_of_other_formulas": [{"formula": "Al", "share_of_atoms": 0.733}, {"formula": "TiAl3", "space_group": "I4/mmm", "share_of_atoms": 0.267, "formation_energy_eV_per_atom": -0.44}], "energy_above_that_mixture_meV_per_atom": 103}, "notes_on_the_results": {"notes": ["No lower state came from starting with parallel or opposed spins."]}, "run_times": {"relaxation_and_ground_state": ["The learned potential PET-MAD, first guess at the structure, which DFT may not use (30 atoms): 10 s on 4 vCPUs (AMD EPYC).", "r²SCAN single point, 3 runs (30 atoms): from 19 s (64 k-points, light settings) to 45 s (24 k-points, spin-polarised) on 4 vCPUs (Intel Xeon), summing to 84 s.", "r²SCAN single point, 6 runs: from 13 s (30 atoms, 72 k-points, spin-polarised, light settings) to 39 s (60 atoms, 32 k-points, spin-polarised, light settings) on 16 vCPUs (Intel Xeon), summing to 2.4 min.", "r²SCAN relaxation, 2 runs (30 atoms): 18 s (80 k-points, 6 steps) and 18 s (180 k-points, 4 steps) on 16 vCPUs (Intel Xeon).", "r²SCAN single point with band energies (30 atoms, 90 k-points, bands at 72 k-points): 26 s on 16 vCPUs (Intel Xeon).", "Together these used 61 vCPU-minutes."]}}